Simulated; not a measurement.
{"formula": "TlSnAsSe3", "space_group": "P2_1/m", "property": "electric field gradients and quadrupole couplings", "method": {"name": "r²SCAN+rVV10", "program": "dft", "known_error": "In our tests on 74 crystals, 83 quadrupole couplings of various elements lay typically 10% from the measured ones, and within 25% four times in five, though small ones can be far off."}, "notes": ["The gradients are for atoms at rest. Vzz is the tensor's principal value of largest size. A coupling is the size of eQVzz/h, for the isotope's tabulated quadrupole moment Q (Stone, IAEA, INDC(NDS)-0833, 2021). A site's number counts its element's sites in the structure's order.", "Spin–orbit coupling is left out, which can move the gradients at and beside Tl and Sn. In our tests it moved some heavy elements' by next to nothing, and Bi's in Bi₂Se₃ by over half.", "We haven't compared a gradient at Tl with measurement, so the known error doesn't cover it.", "The remaining notes are on the crystal's structure and ground state.", "The ground state's two gaps alone don't show whether spin–orbit coupling has inverted the bands.", "With spin–orbit coupling a gap in r²SCAN+rVV10 is usually too narrow, unless the bands are inverted, so it needn't be nearer the real one than the gap without."], "caution": "The crystal's structure or ground state is in some doubt; see the notes after the results.", "structure": {"cell": {"a": 8.067, "b": 4.004, "c": 9.809, "beta": 95.61}, "sites": [["Tl", "2e", 0.0891, 0.25, 0.1624], ["Sn", "2e", 0.7522, 0.25, 0.4928], ["As", "2e", 0.434, 0.25, 0.8386], ["Se", "2e", 0.1273, 0.25, 0.6633], ["Se", "2e", 0.4561, 0.25, 0.3138], ["Se", "2e", 0.6969, 0.25, 0.0087]], "relaxed_in": "r²SCAN+rVV10", "starting_structure": "a calculated one from the Alexandria database"}, "values": {"sites": {"Tl": {"Vzz_1e21_V_per_m2": -9.94, "asymmetry": 0.36}, "Sn": {"Vzz_1e21_V_per_m2": -8.92, "asymmetry": 0.57}, "As": {"Vzz_1e21_V_per_m2": 1.84, "asymmetry": 0.75, "Vzz_axis": "along b", "isotope": "75As", "quadrupole_coupling_size_MHz": 13.8, "highest_NQR_line_MHz": 7.54}, "Se1": {"Vzz_1e21_V_per_m2": -3.03, "asymmetry": 0.22}, "Se2": {"Vzz_1e21_V_per_m2": -8.45, "asymmetry": 0.65}, "Se3": {"Vzz_1e21_V_per_m2": 8.9, "asymmetry": 0.03}}}, "ground_state": {"method": "r²SCAN+rVV10", "program": "dft", "energy_above_hull_meV_per_atom": 60, "magnetic_order": "none"}, "notes_on_the_results": {"notes": ["By Löwdin's projections, As's p orbital along the axis of Vzz holds 0.89 electrons, and the two across it 0.90 each on average. These counts move charge from anions to cations, so they compare only between sites with like neighbours, and to about 0.03 electron. In our tests an imbalance of under 0.2 electron followed the gradient poorly.", "The remaining notes are on the crystal's structure and ground state.", "In r²SCAN+rVV10, a gap as narrow as this crystal's is often half the real one, or less."]}, "run_times": {"this_property": ["r²SCAN+rVV10 single point with electric field gradients (12 atoms, 120 k-points): 13 s on 16 vCPUs (Intel Xeon).", "r²SCAN+rVV10 single point (12 atoms, 120 k-points): 8 s on 16 vCPUs (AMD EPYC).", "Together these used 5.6 vCPU-minutes."]}}